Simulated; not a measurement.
{"formula": "Ba6Zn2Ga", "space_group": "Fmmm", "property": "Bader charges", "method": {"name": "r²SCAN+rVV10, with Bader's analysis of the density", "program": "our DFT code", "known_error": "In our tests on over 100 crystals, our DFT code's and VASP's mean charges of an element differed by 0.01 e in the median, and by about 0.3 e at most, in perchlorates, where our DFT code's match a calculation with all the electrons."}, "notes": ["A Bader charge is not an oxidation state: in a salt it's usually smaller, and in an alloy it also counts how the atoms share the space.", "Our own script averages the atoms' charges, and gives any maximum of the density on a bond between two like atoms of a non-metal or metalloid to those atoms.", "Electrons between the atoms, as in an electride, count as an atom's unless the density has a maximum there."], "values": {"mean_charges_e": {"Ba": 0.78, "Zn": -1.47, "Ga": -1.74}, "mean_basin_volumes_Å3": {"Ba": 41.2, "Zn": 44.1, "Ga": 47.1}}, "structure": {"cell": {"a": 5.826, "b": 15.041, "c": 17.463}, "sites": [["Ba", "8h", 0, 0.3751, 0], ["Ba", "16m", 0, 0.1245, 0.1659], ["Zn", "8i", 0, 0, 0.3321], ["Ga", "4a", 0, 0, 0]], "relaxed_in": "r²SCAN+rVV10", "starting_structure": "a calculated one from the Alexandria database"}, "ground_state": {"method": "r²SCAN+rVV10", "program": "our DFT code", "energy_above_hull_meV_per_atom": 0, "magnetic_order": "none"}, "run_times": {"this_property": ["Our DFT code, r²SCAN+rVV10 single point with Bader charges (9 atoms, 324 k-points): 18 s on 16 vCPUs (AMD EPYC)."]}}